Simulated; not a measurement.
{"formula": "CoCu3Al4", "space_group": "P4/mmm", "property": "surface energy and work function", "of": {"face": "(0 0 1)", "terminations": ["Cu, with Al at 1.52 Å, Cu at 3.01 Å, Al at 4.54 Å and Co at 5.89 Å beneath it as cut", "Al, with Cu at 1.49 Å, Al at 3.02 Å and Co at 4.37 Å beneath it as cut"]}, "method": {"name": "r²SCAN on a slab", "program": "dft", "known_error": "In our r²SCAN tests on four faces of Fe and Ni, work functions were 0.25 to 1.0 eV too low, and Fe's mean surface energy matched measurement; other magnets' are untested."}, "notes": ["The slab was started in the crystal's magnetic order, and no other was tried at the face.", "The surface stress is rough: in our test on one face of a metal, it went from 0.8 to 1.9 N/m with the mesh and the thickness.", "The moments are sizes, for each element's outermost atoms, however deep those lie. Each is within a sphere whose radius is about 0.4 of its atom's shortest bond, so a change in that bond at the face changes the value by that alone.", "The cut breaks 47.1 Cu–Al (2.56 Å) bonds per nm², for the two new faces together.", "The slab's two sides differ, so its energy and stress are their means, and any pair of numbers is in the order of the terminations.", "The slab is bare and stoichiometric. A learned potential (PET-OMat) chose its cut and starting positions, from which r²SCAN relaxed it, with its middle held. A reconstruction may have been missed, and no other thickness was tried.", "The remaining notes are on the crystal's structure and ground state.", "r²SCAN puts the magnetic metals Cr, Fe and Co too low in energy beside many of their compounds, so one that has been made can seem unstable, most of all where that element is among its competing phases.", "r²SCAN can give a metal moments that are too large, or that the real one lacks, and can choose the wrong order."], "caution": "Some of these results are doubtful; see the notes after them.", "structure": {"cell": {"a": 2.915, "c": 11.791}, "sites": [["Co", "1a", 0, 0, 0], ["Cu", "1b", 0, 0, 0.5], ["Cu", "2g", 0, 0, 0.2444], ["Al", "2h", 0.5, 0.5, 0.1145], ["Al", "2h", 0.5, 0.5, 0.3708]], "relaxed_in": "r²SCAN", "starting_structure": "a calculated one from the Alexandria database", "slab": {"atoms": 16, "thickness_A": 23.6, "surface_cell": {"a": 2.91, "b": 2.91, "gamma": 90.0}}}, "values": {"mean_surface_energy_J_per_m2": 1.59, "work_function_eV": [4.08, 4.64], "mean_tensile_surface_stress_averaged_over_directions_N_per_m": 2.2, "outer_atoms_move_out_from_slab_middle_A": [{"Cu": -0.14}, {"Al": 0.09}], "moment_within_spheres_of_topmost_atoms_μB": [{"Co": 0.89}, {"Co": 0.82}], "their_moment_within_spheres_in_the_crystal_μB": [{"Co": 0.88}, {"Co": 0.88}]}, "ground_state": {"method": "r²SCAN", "program": "dft", "energy_above_hull_meV_per_atom": 21, "magnetic_order": "antiferromagnetic"}, "notes_on_the_results": {"notes": ["The crystal itself has a stress across the face that comes to 0.4 N/m, so the surface stress may be off by about as much.", "Another cut of this face gives 1.44 J/m²."]}, "run_times": {"this_property": ["The learned potential PET-OMat, first guess at the structure, which DFT may not use (16 atoms): 12 s on 4 vCPUs (AMD EPYC).", "The learned potential PET-OMat, screening and relaxations of candidate slabs, 4 runs: from 10 s (at most 130 atoms) to 2.1 min (at most 96 atoms, 12 faces) on 16 vCPUs, summing to 4.2 min.", "r²SCAN relaxation in a fixed cell, 5 runs (spin-polarised, cell with vacuum): from 27 s (16 atoms, 169 k-points, 4 steps) to 11 min (64 atoms, 26 k-points, 6 steps) on 16 vCPUs, summing to 23 min.", "r²SCAN single point, 9 runs (spin-polarised): from 16 s (16 atoms, 1,083 k-points) to 5.0 min (96 atoms, 38 k-points, cell with vacuum) on 16 vCPUs, summing to 17 min.", "Together these used 12 vCPU-hours.", "These runs were for 5 cuts of its faces together."]}}